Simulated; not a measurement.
{"formula": "Mg14ZnGa", "space_group": "P-6m2", "property": "orbital make-up of the electronic states", "method": {"name": "r²SCAN, with Löwdin's projections of the states", "program": "our DFT code", "known_error": "In our tests on 61 crystals, our DFT code and VASP agreed within 0.05 eV on a centre and 1 point on a share nine times in ten, but another choice of orbitals often changes a share by 10 to 60% of itself, and typically moves a centre by 0.1 eV, or by 0.3 for an early metal's d and 0.7 for a metal's p."}, "notes": ["Our DFT code projects the states on free atoms' orbitals, made orthogonal by Löwdin's method, and our own script averages over energy, so counts and shares are approximate.", "A shell's centre is the mean energy of the middle 80% of its filled states, over all its element's atoms, and its marks are the means around their 10% and 90% points. Its count includes its share of the bonds, so a formally empty shell has one too.", "In our tests against measurement (in arXiv:1505.05245 and arXiv:2007.11150), r²SCAN put the d states of Zn and Cd 1.6 to 3.2 eV too high.", "Energies are from the Fermi level, and states are counted down to −17 eV. A shell may have gaps between its marks, so its centre is a mean and needn't be a level. Weight in a distant band can pull a mark far out, and the centre too.", "Densities of states are of both spins, and are converged to about 5%, except beside narrow peaks and in dips. Those at the Fermi level are averaged over about 0.1 eV, so beside a steep edge they take in its tail."], "caution": "Some of these results are doubtful; see the notes after them.", "structure": {"cell": {"a": 6.25, "c": 10.077}, "sites": [["Mg", "2g", 0, 0, 0.2501], ["Mg", "3j", 0.8339, 0.1661, 0], ["Mg", "3k", 0.8337, 0.1663, 0.5], ["Mg", "6n", 0.4971, 0.5029, 0.2488], ["Zn", "1c", "1/3", "2/3", 0], ["Ga", "1d", "1/3", "2/3", 0.5]], "relaxed_in": "r²SCAN", "starting_structure": "a calculated one from the Materials Project"}, "values": {"filled_shells": {"Zn 3d": {"electrons_per_atom": 10.0, "centre_eV": -7.4, "lower_mark_eV": -7.4, "upper_mark_eV": -7.4}, "Ga 4s": {"electrons_per_atom": 1.8, "centre_eV": -6.08, "lower_mark_eV": -7.9, "upper_mark_eV": -2.1}, "Ga 4p": {"electrons_per_atom": 3.6, "centre_eV": -2.65, "lower_mark_eV": -5.2, "upper_mark_eV": -0.7}}, "states_at_the_fermi_level_per_eV_per_atom": 0.36, "mean_states_per_eV_per_atom_in_ranges_from_the_fermi_level": {"−1.5 to 0 eV": 0.35, "−0.3 to 0 eV": 0.33, "0 to 0.3 eV": 0.36, "0 to 1.5 eV": 0.41}, "shares_at_the_fermi_level_percent": {"Ga 4p": 9, "Ga 4s": 1, "the rest": 90}, "states_at_the_fermi_level_per_eV_per_atom_of_its_element": {"Zn 3d": 0.005, "Ga 4s": 0.072, "Ga 4p": 0.51}}, "ground_state": {"method": "r²SCAN", "program": "our DFT code", "energy_above_hull_meV_per_atom": 36, "magnetic_order": "none"}, "notes_on_the_results": {"notes": ["Within 1.5 eV of the Fermi level the density of states, per eV and atom and averaged over about 0.1 eV, is highest (0.43) at +1.00 eV. Within 1.5 eV of the Fermi level it is lowest (0.31) at −0.60 eV.", "The rest of the states lies in shells that aren't named, such as most elements' outer s, or in no orbital, as between the atoms. At the Fermi level it is so large that the named shells are a poor description. Most metals' empty p shells aren't projected on, so their neighbours' counts and shares take in part of that weight."]}, "run_times": {"this_property": ["Our DFT code, r²SCAN single point with density of states (16 atoms, 196 k-points, 1,008-point k-mesh for the density of states): 32 s on 16 vCPUs (Intel Xeon)."]}}